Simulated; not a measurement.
{"formula": "AgBiSe2", "space_group": "R-3m", "property": "point defect", "of": {"defect": "Bi on Ag's site"}, "method": {"name": "HSE06 supercell at one k-point, with the atoms held where r²SCAN left them after a search in PBEsol, and corrected for its size", "program": "VASP 6.6.1, with our DFT code for the band gap and the permittivities, and pydefect 0.10.1 for the correction"}, "notes": ["Charges from +4 to +2 were calculated, in a supercell of 48 atoms whose images lie 10.9 Å apart. There, at one mean-value k-point, away from Γ, VASP relaxed ten defect structures with PBEsol, and then, with r²SCAN, the best at each charge that the defect held. A relaxation stops, often at its first step in the second functional, once it is predicted to gain under 4 meV more in the first or 8 meV in the second, and that gain is counted. One that runs out of steps may have up to 50 meV left. The size correction (after Kumagai and Oba) uses a static permittivity of 41 to 105 by axis.", "Only the nearest neighbours are listed, so longer bonds may be left out.", "A shallow level's depth isn't the hybrid's own, since the model takes its mass and permittivity from the study in r²SCAN.", "The remaining notes are on the crystal's structure and ground state.", "A measured crystal that otherwise matches it is reported with a distortion to a lower symmetry, which the calculated one lacks.", "r²SCAN puts Cu's and Ag's filled d levels too high, so such a compound's gap is typically 0.6 to 1.1 eV too narrow, and can close.", "With spin–orbit coupling a gap in r²SCAN is usually too narrow, so it needn't be nearer the real one than the gap without."], "caution": "Some of these results are doubtful; see the notes after them.", "structure": {"cell": {"a": 4.171, "c": 19.801}, "sites": [["Ag", "3a", 0, 0, 0], ["Bi", "3b", 0, 0, 0.5], ["Se", "6c", 0, 0, 0.2538]], "relaxed_in": "r²SCAN", "starting_structure": "a measured one from the Crystallography Open Database"}, "values": {"host_band_gap_eV": 0.72, "stable_charges": [2, 1, 0], "further_charges_may_be_stable": true, "transition_levels": [{"charges": "+2/+1", "above_valence_band_eV": 0.72, "below_conduction_band_eV": 0.0, "kind": "shallow donor"}, {"charges": "+1/0", "above_valence_band_eV": 0.72, "below_conduction_band_eV": 0.0, "kind": "shallow donor"}]}, "ground_state": {"method": "r²SCAN", "program": "our DFT code", "energy_above_hull_meV_per_atom": 0, "magnetic_order": "none"}, "notes_on_the_results": {"notes": ["VASP then ran HSE06 on one of the defect's structures and on the perfect cell, with the atoms held. Those are the states that were stable in r²SCAN or might become so, and the hybrid hasn't tested any other charge. The valence-band top is the perfect cell's highest level, moved by r²SCAN's step from its k-point to the true top, and the gap of 0.7 eV is HSE06's by our DFT code. These values leave out spin–orbit coupling, which narrows the ground state's gap by 0.28 eV.", "As the Fermi level rises through the gap, the defect's charge goes from +2 to +1, then 0. (+2/+1) is shallow: no supercell had that charge, and a hydrogen-like model with a calculated band mass of 0.19 free-electron masses binds it by under 0.01 eV. (+1/0) is shallow: no supercell had that charge, and a hydrogen-like model with a calculated band mass of 0.19 free-electron masses binds it by under 0.01 eV. No negative state was found to be stable in the gap.", "Counting from the valence-band top, the study from r²SCAN's energies, in the same gap, has (+2/+1) shallow, under 0.01 eV from the conduction-band bottom by a hydrogen-like model; (+1/0) shallow, under 0.01 eV from the conduction-band bottom by a hydrogen-like model.", "At a charge of +2, it has 6 Se at 2.92 Å, where Ag had 6 Se at 2.88 Å.", "No run was made at a charge of +1 and 0, so a deeper state there isn't ruled out. No run was made at a negative charge, since the search stops where PBEsol shows no level of the defect's own for more electrons, so such a state isn't ruled out.", "The remaining notes are on the crystal's structure and ground state.", "The crystal's relaxation began in space group P-3m1 with 12 atoms in the primitive cell, and ended within 0.03 Å of the higher symmetry of space group R-3m.", "Learned potentials relaxed some other structures of this formula and put them higher, and DFT didn't calculate them, so one may still be lower."], "on_the_method": {"known_error": "This sort of defect wasn't checked systematically, but donors' levels deeper than 0.1 eV were 0.3 eV from measured ones on average, and anion vacancies' 0.5 eV."}}, "run_times": {"this_property": ["Our DFT code, HSE06 single point with band energies (4 atoms, 196 k-points, bands at 7 k-points): 80 s on 16 vCPUs (AMD EPYC).", "Our DFT code, HSE06 single point (4 atoms, 196 k-points): 23 s on 16 vCPUs (AMD EPYC).", "Our DFT code, r²SCAN single point with band energies (4 atoms, 196 k-points, bands at 4 k-points): 7 s on 4 vCPUs (AMD EPYC).", "Our DFT code, r²SCAN DFPT Γ-point phonons, permittivity and Born charges with their ground state (4 atoms, 256 k-points, 1,372-point k-mesh for the density and further k-points of its own for the field's response): 53 s on 16 vCPUs (AMD EPYC).", "pydefect, finite-size charge corrections, 12 runs: 2 to 4 s each on 4 vCPUs (AMD EPYC), summing to 35 s.", "Its runs, timed or not, include those on the perfect crystal, and the semilocal search for the defect's structures."]}}